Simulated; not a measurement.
{"formula": "LaAu5Ge2", "space_group": "Immm", "property": "orbital make-up of the electronic states", "method": {"name": "r²SCAN, with Löwdin's projections of the states", "program": "our DFT code", "known_error": "In our tests on 61 crystals, our DFT code and VASP agreed within 0.05 eV on a centre and 1 point on a share nine times in ten, but another choice of orbitals often changes a share by 10 to 60% of itself, and typically moves a centre by 0.1 eV, or by 0.3 for an early metal's d and 0.7 for a metal's p."}, "notes": ["Our DFT code projects the states on free atoms' orbitals, made orthogonal by Löwdin's method, and our own script averages over energy, so counts and shares are approximate.", "A shell's centre is the mean energy of the middle 80% of its filled states, over all its element's atoms, and its marks are the means around their 10% and 90% points. Its count includes its share of the bonds, so a formally empty shell has one too.", "Energies are from the Fermi level, and states are counted down to −12 eV, or −17 for La 5d, Ge 4s and Ge 4p. A shell may have gaps between its marks, so its centre is a mean and needn't be a level. Weight in a distant band can pull a mark far out, and the centre too.", "Densities of states are of both spins, and are converged to about 5%, except beside narrow peaks and in dips. Those at the Fermi level are averaged over about 0.1 eV, so beside a steep edge they take in its tail.", "The rest of the states lies in shells that aren't named, such as most elements' outer s, or in no orbital, as between the atoms. Most metals' empty p shells aren't projected on, so their neighbours' counts and shares take in part of that weight.", "The d shell of La is wide enough to take in part of the neighbours' states, so its weight in the filled states and at the Fermi level can be too high.", "The f shell of La is empty in the free atom, so its count is mixed in from other states, and its weight in the filled states and at the Fermi level depends much on the projection.", "These states are calculated without spin–orbit coupling, which would split Au 5d."], "structure": {"cell": {"a": 4.378, "b": 7.249, "c": 10.224}, "sites": [["La", "2a", 0, 0, 0], ["Au", "2d", 0.5, 0, 0.5], ["Au", "8l", 0, 0.1965, 0.3605], ["Ge", "4j", 0.5, 0, 0.251]], "relaxed_in": "r²SCAN", "starting_structure": "a calculated one from the Alexandria database"}, "values": {"filled_shells": {"La 5d": {"electrons_per_atom": 2.0, "centre_eV": -2.9, "lower_mark_eV": -7.3, "upper_mark_eV": -0.4}, "La 4f": {"electrons_per_atom": 0.2, "centre_eV": -2.07, "lower_mark_eV": -5.6, "upper_mark_eV": -0.2}, "Au 5d": {"electrons_per_atom": 9.6, "centre_eV": -4.83, "lower_mark_eV": -6.4, "upper_mark_eV": -3.1}, "Ge 4s": {"electrons_per_atom": 1.6, "centre_eV": -9.14, "lower_mark_eV": -11.0, "upper_mark_eV": -2.5}, "Ge 4p": {"electrons_per_atom": 3.1, "centre_eV": -3.81, "lower_mark_eV": -7.0, "upper_mark_eV": -0.7}}, "states_at_the_fermi_level_per_eV_per_atom": 0.34, "mean_states_per_eV_per_atom_in_ranges_from_the_fermi_level": {"−1.5 to 0 eV": 0.41, "−0.3 to 0 eV": 0.35, "0 to 0.3 eV": 0.34, "0 to 1.5 eV": 0.42}, "shares_at_the_fermi_level_percent": {"Ge 4p": 30, "La 5d": 22, "Au 5d": 18, "Ge 4s": 4, "La 4f": 4, "the rest": 23}, "states_at_the_fermi_level_per_eV_per_atom_of_its_element": {"La 5d": 0.58, "La 4f": 0.1, "Au 5d": 0.097, "Ge 4s": 0.053, "Ge 4p": 0.4}}, "ground_state": {"method": "r²SCAN", "program": "our DFT code", "energy_above_hull_meV_per_atom": 48, "magnetic_order": "none"}, "notes_on_the_results": {"notes": ["Within 1.5 eV of the Fermi level the density of states, per eV and atom and averaged over about 0.1 eV, is highest (2.49) at the upper end of that range. Within 1.5 eV of the Fermi level it is lowest (0.31) at −0.40 eV."]}, "run_times": {"this_property": ["Our DFT code, r²SCAN single point with density of states (8 atoms, 10×10×10 k-mesh, 18×18×18 k-mesh for the density of states): 48 s on 16 vCPUs (AMD EPYC)."]}}